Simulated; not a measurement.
{"formula": "Y4RuPt3", "space_group": "P4/mmm", "property": "Mössbauer parameters", "of": {"nucleus": "99Ru"}, "method": {"name": "r²SCAN", "program": "dft", "known_error": "In our tests its isomer shifts missed 11 measured ones by 0.06 mm/s on average, of a range of 1.9."}, "notes": ["The parameters are for atoms at rest. Velocities are for the γ ray of 89.4 keV. The coupling is eQVzz, for the excited level's tabulated quadrupole moment Q of +231 mb (Stone, IAEA, INDC(NDS)-0833, 2021).", "The isomer shift is against Ru metal, from the density at the nucleus by a straight line that is fitted to the measured shifts of 11 sites. Four of those are complex ions, which we calculated in salts of our own choice. We haven't compared this nucleus's calculated couplings with measured ones.", "Spin–orbit coupling is left out, which can move the gradients at and beside Pt. In our tests it moved some heavy elements' by next to nothing, and Bi's in Bi₂Se₃ by over half."], "caution": "Some of these results are doubtful; see the notes after them.", "structure": {"cell": {"a": 3.45, "c": 13.898}, "sites": [["Y", "2g", 0, 0, 0.1197], ["Y", "2g", 0, 0, 0.373], ["Ru", "1c", 0.5, 0.5, 0], ["Pt", "1d", 0.5, 0.5, 0.5], ["Pt", "2h", 0.5, 0.5, 0.2478]], "relaxed_in": "r²SCAN", "starting_structure": "a calculated one from the Alexandria database"}, "values": {"sites": {"Ru": {"isomer_shift_mm_per_s": -0.15, "quadrupole_coupling_mm_per_s": 0.27, "Vzz_1e21_V_per_m2": 3.53, "asymmetry": 0, "Vzz_axis": "along c"}}}, "ground_state": {"method": "r²SCAN", "program": "dft", "energy_above_hull_meV_per_atom": 40, "magnetic_order": "none"}, "notes_on_the_results": {"notes": ["At Ru, a coarser mesh of k-points changes the quadrupole coupling by 0.01 mm/s.", "By Löwdin's projections, Ru's d orbitals hold 7.56 electrons, and dxy + dx²−y² − (dxz + dyz)/2 − dz² is −0.09, with z along the axis of Vzz. These counts move charge from anions to cations, so they compare only between sites with like neighbours, and to about 0.03 electron. A positive imbalance makes Vzz more positive, but uneven p orbitals, which aren't counted, often outweigh it."]}, "run_times": {"this_property": ["r²SCAN single point with electric field gradients (8 atoms, 2,312 k-points): 14 s on 16 vCPUs (AMD EPYC).", "r²SCAN single point with electric field gradients (8 atoms, 1,176 k-points): 22 s on 4 vCPUs (AMD EPYC).", "r²SCAN single point (8 atoms, 588 k-points): 21 s on 4 vCPUs (AMD EPYC).", "Together these used 6.6 vCPU-minutes."]}}